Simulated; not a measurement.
{"formula": "NaLiZn2Br6", "space_group": "C2/c", "property": "Bader charges", "method": {"name": "r²SCAN+rVV10, with Bader's analysis of the density", "program": "our DFT code", "known_error": "In our tests on over 100 crystals, our DFT code's and VASP's mean charges of an element differed by 0.01 e in the median, and by about 0.3 e at most, in perchlorates, where our DFT code's match a calculation with all the electrons."}, "notes": ["Sites are numbered by element in the order of the structure's list, and are given only where an element's atoms differ by 0.05 e or more.", "A Bader charge is not an oxidation state: in a salt it's usually smaller, and in an alloy it also counts how the atoms share the space.", "Our own script averages the atoms' charges, and gives any maximum of the density on a bond between two like atoms of a non-metal or metalloid to those atoms.", "The remaining notes are on the crystal's structure and ground state.", "The gap of a halide in r²SCAN+rVV10 is typically 25 to 35% too narrow, by our tests."], "caution": "The crystal's structure or ground state is in some doubt; see the notes after the results.", "structure": {"cell": {"a": 13.03, "b": 12.209, "c": 6.861, "beta": 101.01}, "sites": [["Na", "4e", 0, 0.0948, 0.25], ["Li", "4e", 0, 0.7372, 0.25], ["Zn", "8f", 0.1914, 0.4126, 0.2873], ["Br", "8f", 0.1211, 0.0917, 0.6444], ["Br", "8f", 0.1228, 0.2574, 0.1017], ["Br", "8f", 0.1315, 0.4192, 0.6066]], "relaxed_in": "r²SCAN+rVV10", "starting_structure": "a calculated one from the Alexandria database"}, "values": {"mean_charges_e": {"Na": 0.87, "Li": 0.92, "Zn": 1.04, "Br": -0.65}, "charges_of_unlike_sites_e": {"Br1": -0.69, "Br2": -0.67, "Br3": -0.58}, "mean_basin_volumes_Å3": {"Na": 9.2, "Li": 4.0, "Zn": 13.9, "Br": 37.8}}, "ground_state": {"method": "r²SCAN+rVV10", "program": "our DFT code", "energy_above_hull_meV_per_atom": 22, "magnetic_order": "none"}, "notes_on_the_results": {"notes": ["The remaining notes are on the crystal's structure and ground state.", "The crystal's relaxation moved far from the starting structure."]}, "run_times": {"this_property": ["Our DFT code, r²SCAN+rVV10 single point with Bader charges (20 atoms, 75 k-points): 23 s on 16 vCPUs (Intel Xeon)."]}}